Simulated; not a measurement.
{"formula": "CoNi3Al4", "space_group": "P4/mmm", "property": "magnetic ordering temperature, exchange couplings and magnons", "method": {"name": "r²SCAN linear response, with a classical Monte Carlo", "program": "The DFT code and UppASD 6.0.2"}, "notes": ["The spins are turned slightly, with all the electrons free to relax, and the energy is mapped on E = −Σ J e·e over pairs of unit vectors, so a positive J favours parallel spins.", "The Curie–Weiss temperature is much rougher than an ordering temperature, and can have the wrong sign where couplings compete.", "A coupling's neighbours are the number of such pairs that an atom of its first site has, on average.", "The remaining notes are on the crystal's structure and ground state.", "r²SCAN puts the magnetic metals Cr, Fe and Co too low in energy beside many of their compounds, so one that has been made can seem unstable, most of all where that element is among its competing phases.", "r²SCAN can give a metal moments that are too large, or that the real one lacks, and can choose the wrong order."], "caution": "Some of these results are doubtful; see the notes after them.", "values": {"neel_temperature_K": 163, "mean_field_temperature_K": 217, "curie_weiss_temperature_K": 152, "model_keeps_the_order": true, "magnon_bandwidth_meV": 263, "fastest_magnon_speed_km_per_s": 46, "slowest_magnon_speed_km_per_s": 33, "mean_spins_with_what_they_induce_μB": {"Co": 0.63}, "chief_couplings": [{"pair": "Co–Co", "distance_Å": 2.86, "neighbours": 4, "spins": "parallel", "J_meV": 8.6}, {"pair": "Co–Co", "distance_Å": 4.04, "neighbours": 4, "spins": "parallel", "J_meV": -2.3}, {"pair": "Co–Co", "distance_Å": 5.72, "neighbours": 4, "spins": "parallel", "J_meV": 5.9}, {"pair": "Co–Co", "distance_Å": 6.4, "neighbours": 8, "spins": "parallel", "J_meV": -0.9}, {"pair": "Co–Co", "distance_Å": 8.58, "neighbours": 4, "spins": "parallel", "J_meV": 1.7}, {"pair": "Co–Co", "distance_Å": 11.41, "neighbours": 2, "spins": "opposed", "J_meV": -4.5}]}, "structure": {"cell": {"a": 2.86, "c": 11.409}, "sites": [["Co", "1a", 0, 0, 0], ["Ni", "1b", 0, 0, 0.5], ["Ni", "2g", 0, 0, 0.2482], ["Al", "2h", 0.5, 0.5, 0.1216], ["Al", "2h", 0.5, 0.5, 0.3744]], "relaxed_in": "r²SCAN", "starting_structure": "a calculated one from the Alexandria database"}, "ground_state": {"method": "r²SCAN", "program": "dft", "energy_above_hull_meV_per_atom": 6, "magnetic_order": "antiferromagnetic"}, "notes_on_the_results": {"notes": ["In this calculation it is a metal.", "All of one atom's couplings add up to: Co +56.1 meV. In such a sum each counts as positive where it favours this order. The model fades them out between 12 and 24 Å, and each sum is of the faded ones, though the chief couplings are given whole. In the model, parallel spins lie 8.4 meV per spin above this order, with the structure held.", "In the model this order is stable against every small turn, so no spiral, canting or other order lies lower.", "Moments this small change their size as they turn, which the model leaves out, so the temperatures may be wrong by a factor of two or more. Couplings that oppose this order cancel 32% of those that favour it. The Monte Carlo's figure is sensitive to errors in that share.", "The magnons are from linear spin-wave theory without anisotropy. The higher magnons would be broadened by the electrons' spin flips. The model holds these small moments at a fixed size, so its magnons may be far off.", "The response is on a k-mesh of 867 points, with a smearing of 0.1 eV.", "A metal's distant couplings converge slowly. In our test on 142 metals of up to 16 atoms, by the force theorem, a k-mesh 1.5 times as fine, with the couplings faded out by 36 Å, changed the mean-field temperature by a median 1%. It changed those stiffnesses and magnon speeds that we would give as values by a median 3%, and one in ten by over 14%, and it reversed the order's stability against small turns in 9 of the metals."]}, "run_times": {"this_property": ["r²SCAN single point (16 atoms, 98 k-points, spin-polarised, light settings): 16 s on 4 vCPUs (AMD EPYC).", "r²SCAN single point with exchange couplings (16 atoms, 867 k-points, spin-polarised): 4.6 min on 16 vCPUs (Intel Xeon).", "UppASD, classical Heisenberg Monte Carlo temperature scan with the model's ground state and spin waves (2 spins and 616 couplings per cell, supercells of some thousands of spins): 5.8 min on 2 vCPUs (AMD EPYC).", "Together these used 86 vCPU-minutes."]}}